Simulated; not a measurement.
{"formula": "Co2AlSi2", "space_group": "P-3m1", "property": "vacancy", "of": {"defect": "Si vacancy", "ends_as": "Co on Si's site beside a vacancy of Co", "charge": 0}, "method": {"name": "r²SCAN supercell, relaxed in a fixed cell", "program": "dft", "known_error": "In 25 pure metals the vacancy's energy was 0.3 eV from the measured one on average and up to 1.1 eV off; no alloy or metallic compound was checked, and of magnetic compounds only two oxides, whose O vacancies were 0.3 and 0.9 eV too high."}, "notes": ["It is in a supercell of 70 atoms that repeats every 10.0 Å.", "In the compound the chemical potential of Si is at most its element's, and wherever it is lower, the vacancy costs less by as much.", "The remaining notes are on the crystal's structure and ground state.", "A real form can lie above another if it is made at high pressure or temperature. DFT can also misrank two forms, as r²SCAN puts rutile above anatase, and hcp Co above bcc.", "r²SCAN puts the magnetic metals Cr, Fe and Co too low in energy beside many of their compounds, so one that has been made can seem unstable, most of all where that element is among its competing phases."], "caution": "Some of these results are doubtful; see the notes after them.", "values": {"formation_energy_with_its_atom_put_in_its_element_eV": 2.41, "the_same_with_no_atom_moved_eV": 3.56, "element_as": "Si (space group Fd-3m)", "change_of_net_moment_muB": null}, "structure": {"cell": {"a": 3.894, "c": 4.583}, "sites": [["Co", "2d", "1/3", "2/3", 0.1618], ["Al", "1a", 0, 0, 0], ["Si", "2d", "1/3", "2/3", 0.6519]], "relaxed_in": "r²SCAN", "starting_structure": "a calculated one from the Materials Project"}, "ground_state": {"method": "r²SCAN", "program": "dft", "energy_above_hull_meV_per_atom": 31, "magnetic_order": "none"}, "notes_on_the_results": {"notes": ["Relaxing moves the nearest atoms: 5 Co by between 1.99 Å inwards and 0.04 Å outwards; 3 Si by 0.02 Å outwards on average. One Co atom moves into the empty site and leaves its own, so the defect is an antisite beside a vacancy of Co. The distances that shorten by 0.4 Å or more, to under 3.6 Å, are 3 Co–Co from 3.83 to 2.54 Å, 1 Co–Co from 4.58 to 2.61 Å and 3 Al–Co from 4.45 to 2.83 Å.", "A learned potential (PET-OMat) gave DFT its first guess. It also pushed the atoms around this vacancy to look for other minima, and the lowest that it reached in that way led DFT to the form that counts. Such a search can miss a still lower one. Also relaxed: the same site from its first guess, 0.99 eV higher (its largest move is Al's 0.12 Å).", "It came out with a moment of 2.3 μB, which isn't settled, since r²SCAN gives false moments to some non-magnetic metals.", "The remaining notes are on the crystal's structure and ground state.", "The crystal lies 31 meV per atom above another structure of this formula, one from our own calculations in space group P3m1."]}, "run_times": {"this_property": ["The learned potential PET-OMat, relaxations of a supercell with a vacancy (69 atoms, 1 defect position): 24 s on 16 vCPUs (AMD EPYC).", "r²SCAN relaxation in a fixed cell, 4 runs (3×3×3 k-mesh): from 97 s (69 atoms, 6 steps) to 4.8 min (69 atoms, spin-polarised, 5 steps) on 16 vCPUs (AMD EPYC), summing to 9.9 min.", "r²SCAN single point, 5 runs (69 atoms, 3×3×3 k-mesh, spin-polarised): 2.6 to 4.8 min each on 16 vCPUs (AMD EPYC), summing to 17 min.", "r²SCAN single point, 2 runs (5 atoms): 6 s (378 k-points) and 24 s (2,520 k-points) on 4 vCPUs (AMD EPYC).", "r²SCAN single point (69 atoms, 180 k-points, spin-polarised): 10 min on 32 vCPUs (AMD EPYC).", "Together these used 13 vCPU-hours.", "Its runs, timed or not, include those on the perfect crystal, but not any shared ones behind its element's energy."]}}